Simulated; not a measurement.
{"formula": "Ni2Sn3", "space_group": "P6_3/mmc", "property": "Bader charges", "method": {"name": "r²SCAN, with Bader's analysis of the density", "program": "our DFT code", "known_error": "In our tests on over 100 crystals, our DFT code's and VASP's mean charges of an element differed by 0.01 e in the median, and by about 0.3 e at most, in perchlorates, where our DFT code's match a calculation with all the electrons."}, "notes": ["Sites are numbered by element in the order of the structure's list, and are given only where an element's atoms differ by 0.05 e or more.", "A Bader charge is not an oxidation state: in a salt it's usually smaller, and in an alloy it also counts how the atoms share the space.", "Our own script averages the atoms' charges, and gives any maximum of the density on a bond between two like atoms of a non-metal or metalloid to those atoms.", "Electrons between the atoms, as in an electride, count as an atom's unless the density has a maximum there.", "The values leave out spin–orbit coupling.", "The remaining notes are on the crystal's structure and ground state.", "r²SCAN puts grey tin, the reference for Sn, about 0.1 eV per atom too far below white tin, the metal (against the real difference in Mehl et al., arXiv:2010.07168). So a metal's formation energy can be about 0.1 eV too high for each Sn atom, as our fit to measured intermetallics also finds, with a wide scatter. That changes its energy above the hull only where elemental Sn is a competing phase."], "structure": {"cell": {"a": 4.169, "c": 12.401}, "sites": [["Ni", "4f", "1/3", "2/3", 0.1485], ["Sn", "2b", 0, 0, 0.25], ["Sn", "4f", "1/3", "2/3", 0.5722]], "relaxed_in": "r²SCAN", "starting_structure": "a calculated one from the Alexandria database"}, "values": {"mean_charges_e": {"Ni": -0.48, "Sn": 0.32}, "charges_of_unlike_sites_e": {"Sn1": 0.38, "Sn2": 0.29}, "mean_basin_volumes_Å3": {"Ni": 14.7, "Sn": 21.3}}, "ground_state": {"method": "r²SCAN", "program": "our DFT code", "energy_above_hull_meV_per_atom": 8, "magnetic_order": "none"}, "run_times": {"this_property": ["Our DFT code, r²SCAN single point with Bader charges (10 atoms, 576 k-points): 28 s on 4 vCPUs (AMD EPYC)."]}}